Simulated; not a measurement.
{"formula": "Nb5Pd4P4", "space_group": "I4/m", "property": "Bader charges", "method": {"name": "r²SCAN, with Bader's analysis of the density", "program": "our DFT code", "known_error": "In our tests on over 100 crystals, our DFT code's and VASP's mean charges of an element differed by 0.01 e in the median, and by about 0.3 e at most, in perchlorates, where our DFT code's match a calculation with all the electrons."}, "notes": ["Sites are numbered by element in the order of the structure's list, and are given only where an element's atoms differ by 0.05 e or more.", "A Bader charge is not an oxidation state: in a salt it's usually smaller, and in an alloy it also counts how the atoms share the space.", "Our own script averages the atoms' charges, and gives any maximum of the density on a bond between two like atoms of a non-metal or metalloid to those atoms.", "Electrons between the atoms, as in an electride, count as an atom's unless the density has a maximum there."], "structure": {"cell": {"a": 10.383, "c": 3.623}, "sites": [["Nb", "2a", 0, 0, 0], ["Nb", "8h", 0.3125, 0.3778, 0], ["Pd", "8h", 0.1155, 0.5955, 0], ["P", "8h", 0.0594, 0.2437, 0]], "relaxed_in": "r²SCAN", "starting_structure": "a measured one from the Crystallography Open Database"}, "values": {"mean_charges_e": {"Nb": 1.1, "Pd": -0.36, "P": -1.02}, "charges_of_unlike_sites_e": {"Nb1": 0.79, "Nb2": 1.18}, "mean_basin_volumes_Å3": {"Nb": 14.2, "Pd": 15.6, "P": 15.6}}, "ground_state": {"method": "r²SCAN", "program": "our DFT code", "energy_above_hull_meV_per_atom": 18, "magnetic_order": "none"}, "run_times": {"this_property": ["Our DFT code, r²SCAN single point with Bader charges (13 atoms, 648 k-points): 9 s on 16 vCPUs (AMD EPYC)."]}}